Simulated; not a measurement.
{"formula": "MnPtIrO6", "space_group": "P-31c", "property": "Bader charges", "method": {"name": "r²SCAN+U (U = 1.7 eV on Mn), with Bader's analysis of the density", "program": "our DFT code", "known_error": "In our tests on over 100 crystals, our DFT code's and VASP's mean charges of an element differed by 0.01 e in the median, and by about 0.3 e at most, in perchlorates, where our DFT code's match a calculation with all the electrons."}, "notes": ["A Bader charge is not an oxidation state: in a salt it's usually smaller, and in an alloy it also counts how the atoms share the space.", "Our own script averages the atoms' charges, and gives any maximum of the density on a bond between two like atoms of a non-metal or metalloid to those atoms.", "Electrons between the atoms, as in an electride, count as an atom's unless the density has a maximum there.", "The values leave out spin–orbit coupling.", "The remaining notes are on the crystal's structure and ground state.", "The magnetic orders were compared without spin–orbit coupling, which is strong on Ir, and can change which is lowest.", "r²SCAN+U can choose the wrong magnetic order, or give one to a crystal that really has none."], "caution": "The crystal's structure or ground state is in some doubt; see the notes after the results.", "structure": {"cell": {"a": 5.12, "c": 8.762}, "sites": [["Mn", "2b", 0, 0, 0], ["Pt", "2c", "1/3", "2/3", 0.25], ["Ir", "2d", "2/3", "1/3", 0.25], ["O", "12i", 0.0072, 0.3537, 0.629]], "relaxed_in": "r²SCAN+U (U = 1.7 eV on Mn)", "starting_structure": "a calculated one from the Alexandria database"}, "values": {"mean_charges_e": {"Mn": 1.76, "Pt": 1.7, "Ir": 2.11, "O": -0.93}, "mean_basin_volumes_Å3": {"Mn": 9.2, "Pt": 12.1, "Ir": 11.0, "O": 11.2}}, "ground_state": {"method": "r²SCAN+U", "program": "our DFT code", "energy_above_hull_meV_per_atom": 127, "magnetic_order": "ferrimagnetic"}, "notes_on_the_results": {"notes": ["The remaining notes are on the crystal's structure and ground state.", "The crystal comes out as a metal with its U, which suits insulators: a U favours moments, and an order of charges or orbitals that would open a gap can be missed."]}, "run_times": {"this_property": ["Our DFT code, r²SCAN+U single point with Bader charges (18 atoms, 600 k-points, spin-polarised): 26 s on 16 vCPUs (AMD EPYC)."]}}